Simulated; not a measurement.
{"material": "amorphous La₀.₆Hf₀.₄O₁.₄₆N₀.₁₆ on 4H-SiC", "family": "amorphous insulators on GaN and silicon carbide", "design": {"channel": "4H-SiC", "host": "La", "guest": "Hf", "share": 0.4, "nitrogen": 0.1}, "what": "one cell of amorphous La₀.₆Hf₀.₄O₁.₄₆N₀.₁₆", "formula": "Hf15La22N6O54", "method": "Quenched from the melt with the learned potential PET-MAD, which also gave the vibrations, and relaxed with its cell in r²SCAN (our DFT code). The gap with vibrations is from one snapshot, so its difference from the gap at rest is noisy. A gap is at Γ. It passes over one filled level for every 20 anions, and up to as many empty ones that are spread over fewer than ten atoms. The optical permittivity is from r²SCAN in VASP.", "check_against_measurements": {"summary": "Barriers for holes were compared with 18 photoemission values from three groups, mostly of simple oxides on GaN. A change of insulator within one group's values was 0.63 eV off, against 1.03 eV for predicting no change, but among the metal oxides alone it was hardly better than predicting no change. Barriers for electrons failed the same check (1.6 eV off, no better than no change), and oxynitrides, the interface's own dipole and the other properties are unchecked.", "properties": {"barrier for holes": {"bar": "missed, with an error in a change of 0.63 eV, where 0.5 was allowed and predicting no change gives 1.03", "least_change_taken_as_resolved": "0.65 eV"}}, "failed": {"barrier for electrons": "an error in a change of 1.63 eV, against a bar of 0.50 and 1.60 for predicting no change"}}, "known_limit": "Against 12 measured cases on GaN and SiC, ten of this method's conduction edges were within about 0.8 eV, as often high as low. MgO's was about 3 eV too low, and that of an oxide of Al and Ti 1.5 eV too high. So a change in the barrier for electrons between insulators was no better than predicting none.", "caveats": ["By our own rule, a cell is partly crystallised if its cations' strongest Bragg peak is over half a perfect crystal's. Glassy ones have 0.15 to 0.4 of it, and some lie between.", "The hybrid's gaps of these glasses can miss those of real films by about 2 eV either way. Silica's is 9.9 eV against a measured 8.9 (Afanas'ev and Stesmans, 2000), and MgO's barriers on GaN are 2.3 eV for holes and 0.1 for electrons, against a measured 1.2 and 2.8 (Supardan and colleagues, 2019)."], "quench_ps": 14.1, "partly_crystallised": false, "density_g_cm3": 7.258, "optical_permittivity_zz": 4.383, "gap_ev": {"r2scan": 3.411, "hse06": 4.258, "dielectric_dependent_pbe0": 4.822, "dielectric_dependent_pbe0_with_vibrations": 4.542}, "cations": {"Hf": {"anions_around": 5.733, "median_bond_angstrom": 2.082}, "La": {"anions_around": 6.773, "median_bond_angstrom": 2.505}}, "largest_force_left_ev_angstrom": 0.025, "structure_from_learned_potential": {"lattice_angstrom": [[11.474, 0.0, 0.0], [0.0, 11.474, 0.0], [0.0, 0.0, 11.474]], "sites_fractional": [["O", 0.5607, 0.988, 0.3198], ["O", 0.1558, 0.2888, 0.7197], ["O", 0.7338, 0.8697, 0.7025], ["O", 0.7581, 0.3938, 0.2183], ["Hf", 0.5277, 0.8114, 0.3081], ["La", 0.7348, 0.2313, 0.0856], ["O", 0.9365, 0.8189, 0.8932], ["Hf", 0.8584, 0.9211, 0.5878], ["La", 0.2663, 0.9625, 0.0812], ["O", 0.8976, 0.5738, 0.0388], ["O", 0.758, 0.6384, 0.6092], ["Hf", 0.8169, 0.4704, 0.635], ["O", 0.1596, 0.3279, 0.2198], ["O", 0.2579, 0.8152, 0.8805], ["O", 0.7807, 0.2886, 0.5601], ["Hf", 0.7338, 0.2572, 0.7792], ["La", 0.2099, 0.9245, 0.44], ["O", 0.9525, 0.8186, 0.1302], ["Hf", 0.7337, 0.6661, 0.425], ["La", 0.2483, 0.3655, 0.4101], ["O", 0.4778, 0.4079, 0.9475], ["O", 0.5883, 0.5905, 0.0386], ["La", 0.532, 0.3644, 0.5544], ["N", 0.9023, 0.3127, 0.7732], ["La", 0.5796, 0.0236, 0.5529], ["La", 0.2621, 0.6579, 0.2722], ["La", 0.4011, 0.6855, 0.9849], ["O", 0.3689, 0.8078, 0.3758], ["Hf", 0.7396, 0.0183, 0.3015], ["O", 0.8703, 0.7884, 0.4639], ["O", 0.6092, 0.7852, 0.4793], ["O", 0.6259, 0.1931, 0.9138], ["O", 0.4687, 0.7996, 0.1468], ["Hf", 0.9089, 0.4449, 0.9036], ["La", 0.4496, 0.1636, 0.2909], ["La", 0.3067, 0.4338, 0.7848], ["La", 0.6505, 0.9857, 0.8726], ["N", 0.2203, 0.0515, 0.8039], ["Hf", 0.3669, 0.9446, 0.8237], ["O", 0.5212, 0.2455, 0.1197], ["O", 0.1163, 0.5606, 0.1522], ["La", 0.5414, 0.4579, 0.1862], ["La", 0.2979, 0.1581, 0.6438], ["Hf", 0.2114, 0.4217, 0.0754], ["La", 0.9909, 0.241, 0.583], ["O", 0.9529, 0.7893, 0.661], ["O", 0.6726, 0.1926, 0.3213], ["O", 0.1699, 0.5395, 0.4107], ["O", 0.4333, 0.0486, 0.9564], ["O", 0.7406, 0.8985, 0.0237], ["O", 0.9771, 0.0312, 0.6461], ["N", 0.4299, 0.9501, 0.6609], ["O", 0.8677, 0.6406, 0.3], ["O", 0.7468, 0.8448, 0.2745], ["O", 0.8505, 0.1014, 0.9272], ["La", 0.0584, 0.1414, 0.2563], ["Hf", 0.449, 0.2315, 0.945], ["O", 0.2246, 0.5441, 0.9388], ["O", 0.4506, 0.3659, 0.3502], ["La", 0.5524, 0.7399, 0.6856], ["O", 0.0167, 0.9703, 0.359], ["N", 0.8541, 0.0758, 0.1791], ["O", 0.2726, 0.2838, 0.9762], ["O", 0.1016, 0.7578, 0.3587], ["La", 0.0749, 0.69, 0.0003], ["O", 0.4224, 0.2578, 0.7711], ["O", 0.9586, 0.4566, 0.5353], ["O", 0.3482, 0.4131, 0.5851], ["O", 0.4608, 0.1761, 0.5005], ["O", 0.504, 0.8278, 0.865], ["O", 0.348, 0.5095, 0.1503], ["O", 0.2664, 0.0536, 0.2563], ["O", 0.7116, 0.4813, 0.4545], ["O", 0.0367, 0.3702, 0.0035], ["O", 0.165, 0.1788, 0.4713], ["O", 0.7826, 0.0219, 0.466], ["Hf", 0.9023, 0.9752, 0.039], ["La", 0.0794, 0.1945, 0.8848], ["O", 0.6902, 0.6633, 0.8448], ["O", 0.2229, 0.7752, 0.1117], ["N", 0.9255, 0.5626, 0.7716], ["Hf", 0.7724, 0.3208, 0.3854], ["O", 0.7455, 0.393, 0.9463], ["La", 0.9585, 0.4743, 0.225], ["Hf", 0.842, 0.7176, 0.7777], ["La", 0.0537, 0.6468, 0.5372], ["Hf", 0.6064, 0.5034, 0.8742], ["N", 0.6588, 0.4112, 0.7229], ["O", 0.6877, 0.1086, 0.7012], ["O", 0.9362, 0.2831, 0.3567], ["O", 0.6096, 0.648, 0.2911], ["Hf", 0.9486, 0.8176, 0.3042], ["O", 0.0755, 0.0423, 0.0525], ["O", 0.1749, 0.8072, 0.5918], ["La", 0.7433, 0.7104, 0.0999], ["La", 0.0981, 0.8915, 0.7602], ["O", 0.4651, 0.5847, 0.7917]]}, "structure_after_r2scan": {"lattice_angstrom": [[11.22, -0.06, -0.169], [-0.06, 11.559, -0.128], [-0.169, -0.128, 11.791]], "sites_fractional": [["O", 0.5651, 0.996, 0.3271], ["O", 0.1499, 0.2745, 0.7195], ["O", 0.7283, 0.8689, 0.6964], ["O", 0.7657, 0.3935, 0.2088], ["Hf", 0.534, 0.8207, 0.3043], ["La", 0.7326, 0.2298, 0.0894], ["O", 0.9414, 0.8132, 0.8868], ["Hf", 0.855, 0.9136, 0.5854], ["La", 0.2783, 0.9547, 0.097], ["O", 0.8935, 0.5738, 0.0437], ["O", 0.7818, 0.6131, 0.5919], ["Hf", 0.8437, 0.4587, 0.6577], ["O", 0.1735, 0.3292, 0.2191], ["O", 0.2583, 0.8193, 0.888], ["O", 0.7844, 0.3115, 0.5441], ["Hf", 0.7245, 0.2631, 0.7931], ["La", 0.2092, 0.9211, 0.44], ["O", 0.951, 0.8177, 0.1316], ["Hf", 0.7298, 0.6573, 0.424], ["La", 0.2299, 0.3694, 0.4233], ["O", 0.4739, 0.4059, 0.9305], ["O", 0.5913, 0.5878, 0.0323], ["La", 0.5368, 0.3712, 0.5482], ["N", 0.8974, 0.3165, 0.7775], ["La", 0.5784, 0.0268, 0.5571], ["La", 0.2618, 0.6546, 0.2701], ["La", 0.4009, 0.6841, 0.9863], ["O", 0.3704, 0.8134, 0.3661], ["Hf", 0.7467, 0.0276, 0.3103], ["O", 0.8684, 0.7917, 0.4593], ["O", 0.6087, 0.7765, 0.4765], ["O", 0.6225, 0.1852, 0.9187], ["O", 0.4746, 0.8121, 0.1449], ["Hf", 0.9079, 0.4429, 0.9184], ["La", 0.4474, 0.1754, 0.2939], ["La", 0.3041, 0.4264, 0.7859], ["La", 0.6619, 0.9854, 0.8671], ["N", 0.2155, 0.0454, 0.7983], ["Hf", 0.3662, 0.9493, 0.8324], ["O", 0.5174, 0.2565, 0.1203], ["O", 0.1219, 0.5585, 0.1436], ["La", 0.5507, 0.4676, 0.2015], ["La", 0.2957, 0.1531, 0.6457], ["Hf", 0.2168, 0.421, 0.0749], ["La", 0.983, 0.224, 0.5816], ["O", 0.9476, 0.781, 0.6577], ["O", 0.6759, 0.1986, 0.3164], ["O", 0.1401, 0.5356, 0.3841], ["O", 0.4246, 0.051, 0.9669], ["O", 0.7449, 0.896, 0.0162], ["O", 0.9808, 0.0204, 0.6444], ["N", 0.4356, 0.95, 0.6731], ["O", 0.8715, 0.6378, 0.3102], ["O", 0.748, 0.8568, 0.2712], ["O", 0.8585, 0.0957, 0.9329], ["La", 0.0661, 0.1457, 0.2581], ["Hf", 0.4455, 0.232, 0.9493], ["O", 0.2218, 0.5377, 0.938], ["O", 0.436, 0.3707, 0.3513], ["La", 0.536, 0.7467, 0.6905], ["O", 0.0079, 0.9732, 0.3559], ["N", 0.8539, 0.0807, 0.1808], ["O", 0.2681, 0.2819, 0.9747], ["O", 0.1041, 0.7638, 0.3524], ["La", 0.0723, 0.6877, 0.9985], ["O", 0.4153, 0.2449, 0.7778], ["O", 0.9893, 0.4482, 0.5655], ["O", 0.3459, 0.4134, 0.5885], ["O", 0.4627, 0.179, 0.5009], ["O", 0.5045, 0.8302, 0.8687], ["O", 0.3576, 0.517, 0.1434], ["O", 0.2683, 0.0551, 0.2658], ["O", 0.6782, 0.4798, 0.4119], ["O", 0.0336, 0.3635, 0.013], ["O", 0.1572, 0.1784, 0.4716], ["O", 0.7859, 0.0301, 0.4745], ["Hf", 0.9068, 0.9786, 0.049], ["La", 0.0797, 0.1865, 0.885], ["O", 0.6835, 0.6655, 0.83], ["O", 0.2286, 0.7677, 0.1119], ["N", 0.9269, 0.5628, 0.7942], ["Hf", 0.7742, 0.3311, 0.3753], ["O", 0.7402, 0.3884, 0.9449], ["La", 0.9697, 0.476, 0.2271], ["Hf", 0.843, 0.7141, 0.7758], ["La", 0.0387, 0.6482, 0.5207], ["Hf", 0.6031, 0.507, 0.8685], ["N", 0.6583, 0.4106, 0.723], ["O", 0.6899, 0.1186, 0.702], ["O", 0.9447, 0.2969, 0.3552], ["O", 0.6112, 0.6591, 0.2784], ["Hf", 0.9439, 0.8192, 0.3017], ["O", 0.0835, 0.0392, 0.0617], ["O", 0.1738, 0.7979, 0.5832], ["La", 0.74, 0.7161, 0.0976], ["La", 0.1018, 0.8798, 0.7549], ["O", 0.4566, 0.5869, 0.792]]}, "run_times": ["r²SCAN and HSE06 on the channel's crystal in our DFT code (8 atoms): 8 s on 16 vCPUs (Intel Xeon).", "melt, quench and vibrations of the glass with PET-MAD, 6 runs (97 atoms): 1,845 to 2,354 s each on 4 vCPUs (AMD EPYC).", "r²SCAN relaxation of the glass in our DFT code, 6 runs (97 atoms): 405 to 953 s each on 16 vCPUs (AMD EPYC, Intel Xeon).", "levels of the glass in our DFT code, once with HSE06 and twice with dielectric-dependent PBE0, 6 runs (97 atoms): 450 to 757 s each on 16 vCPUs (AMD EPYC, Intel Xeon).", "melt and quench of the insulator on the channel with PET-MAD, 10 runs (271 atoms): 576 to 1,571 s each on 16 vCPUs (AMD EPYC, Intel Xeon).", "r²SCAN relaxation of the stack in our DFT code, 10 runs (367 atoms): 285 to 672 s each on 16 vCPUs (AMD EPYC, Intel Xeon)."]}